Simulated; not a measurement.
{"formula": "Na4AgVCl8", "space_group": "Cmmm", "property": "electric field gradients and quadrupole couplings", "method": {"name": "r²SCAN+U+rVV10 (U = 1 eV on V)", "program": "dft", "known_error": "In our tests on 74 crystals, none a known magnet or with a U, 83 quadrupole couplings lay typically 10% from the measured ones, but small ones can be far off, and in four salts with nearly degenerate d orbitals Fe's Mössbauer splittings were mostly 1.6 to 3 times too large."}, "notes": ["The gradients are for atoms at rest. Vzz is the tensor's principal value of largest size. A coupling is the size of eQVzz/h, for the isotope's tabulated quadrupole moment Q (Stone, IAEA, INDC(NDS)-0833, 2021). A site's number counts its element's sites in the structure's order.", "The gradients are those of the magnetic state, whose order, uneven filling of the orbitals or slight distortion can give a site a gradient or an asymmetry that the structure's symmetry forbids. Where it makes a site's atoms differ, the largest is given. An NQR line leaves out the hyperfine field of that order, which would split it.", "The remaining notes are on the crystal's structure and ground state.", "In our tests on five chlorides and bromides, the gap in r²SCAN with a U was up to 1.5 eV too narrow.", "r²SCAN+U+rVV10 can choose the wrong magnetic order, or give one to a crystal that really has none."], "caution": "Some of these results are doubtful; see the notes after them.", "values": {"sites": {"Na": {"Vzz_1e21_V_per_m2": 0.25, "asymmetry": 0.37, "isotope": "23Na", "quadrupole_coupling_size_MHz": 0.622, "highest_NQR_line_MHz": 0.318}, "Ag": {"Vzz_1e21_V_per_m2": 5.99, "asymmetry": 0.94}, "V": {"Vzz_1e21_V_per_m2": -8.47, "asymmetry": 0.04, "isotope": "51V", "quadrupole_coupling_size_MHz": 10.7, "highest_NQR_line_MHz": 2.28}, "Cl1": {"Vzz_1e21_V_per_m2": 3.96, "asymmetry": 0.11, "Vzz_axis": "along b (towards a neighbouring Ag)", "isotope": "35Cl", "quadrupole_coupling_size_MHz": 7.83, "highest_NQR_line_MHz": 3.92}, "Cl2": {"Vzz_1e21_V_per_m2": 6.51, "asymmetry": 0.12, "Vzz_axis": "along b (towards a neighbouring V)", "isotope": "35Cl", "quadrupole_coupling_size_MHz": 12.9, "highest_NQR_line_MHz": 6.44}, "Cl3": {"Vzz_1e21_V_per_m2": 7.58, "asymmetry": 0.32, "Vzz_axis": "towards a neighbouring V", "isotope": "35Cl", "quadrupole_coupling_size_MHz": 15.0, "highest_NQR_line_MHz": 7.61}}}, "structure": {"cell": {"a": 7.701, "b": 10.896, "c": 7.904}, "sites": [["Na", "8m", 0.25, 0.25, 0.2458], ["Ag", "2a", 0, 0, 0], ["V", "2d", 0, 0, 0.5], ["Cl", "4i", 0, 0.2393, 0], ["Cl", "4j", 0, 0.2255, 0.5], ["Cl", "8o", 0.2212, 0, 0.2885]], "relaxed_in": "r²SCAN+U+rVV10 (U = 1 eV on V)", "starting_structure": "a calculated one, made by putting other elements into a structure from the Materials Project or the Crystallography Open Database and relaxing it with the learned potential PET-OMat"}, "ground_state": {"method": "r²SCAN+U+rVV10", "program": "dft", "energy_above_hull_meV_per_atom": 8, "magnetic_order": "antiferromagnetic", "kind_of_order_is_decided_in_this_method": false}, "notes_on_the_results": {"notes": ["By Löwdin's projections, Cl1's p orbital along the axis of Vzz holds 1.87 electrons, and the two across it 1.93 each on average; Cl2's p orbital along the axis of Vzz holds 1.80 electrons, and the two across it 1.93 each on average; Cl3's p orbital along the axis of Vzz holds 1.77 electrons, and the two across it 1.90 each on average. These counts move charge from anions to cations, so they compare only between sites with like neighbours, and to about 0.03 electron. In our tests an imbalance of under 0.2 electron followed the gradient poorly.", "Where the asymmetry is near 1, Vzz's sign and axis say little.", "The remaining notes are on the crystal's structure and ground state.", "The magnetic order is undecided, since the lowest states are too close to rank with confidence.", "The electrons with a U may settle in several states, and this is the lowest that a search found in this cell."]}, "run_times": {"this_property": ["r²SCAN+U+rVV10 single point with electric field gradients (28 atoms, 64 k-points, spin-polarised): 44 s on 16 vCPUs (Intel Xeon).", "r²SCAN+U+rVV10 single point (28 atoms, 64 k-points, spin-polarised): 64 s on 16 vCPUs (Intel Xeon).", "Together these used 29 vCPU-minutes."]}}